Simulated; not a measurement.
{"formula": "Ag2CrO4", "space_group": "Pnma", "property": "spin–orbit splittings at the band edges", "method": {"name": "r²SCAN with spin–orbit coupling", "program": "dft", "known_error": "In our tests on 11 semiconductors with no atom heavier than tellurium, r²SCAN's split-off energies were typically 5% under the measured ones (in Carrier and Wei, arXiv:cond-mat/0403409), while its gaps are usually too narrow, and its spin splittings have had only one test against measurement (Sakano et al., arXiv:1205.3005)."}, "notes": ["The bands, and so the gap, were made self-consistent with spin–orbit coupling, with no atom moved.", "The crystal has an inversion, which with time reversal keeps every level twofold, so no band's spins are split.", "Coordinates of k are in the reciprocal axes of the conventional cell.", "The remaining notes are on the crystal's structure and ground state.", "The gap in r²SCAN is typically 20 to 30% too narrow, by our tests."], "structure": {"cell": {"a": 10.028, "b": 6.942, "c": 5.51}, "sites": [["Ag", "4a", 0, 0, 0], ["Ag", "4c", 0.1355, 0.25, 0.5086], ["Cr", "4c", 0.3176, 0.25, 0.0223], ["O", "4c", 0.1534, 0.25, 0.0782], ["O", "4c", 0.3496, 0.25, 0.729], ["O", "8d", 0.1152, 0.5566, 0.6482]], "relaxed_in": "r²SCAN", "starting_structure": "a measured one from the Crystallography Open Database"}, "values": {"r²SCAN_gap_without_the_coupling_eV": 1.49, "r²SCAN_gap_with_the_coupling_eV": 1.46, "valence_top_at": "Γ", "conduction_bottom_at": "near k = (0, 0.46, 0.5)", "valence_spin_splitting_meV": 0, "valence_spin_splitting_coefficient_α_eV_Å": 0, "conduction_spin_splitting_meV": 0, "conduction_spin_splitting_coefficient_α_eV_Å": 0}, "measured": ["Measured: band gap 1.76 eV (orthorhombic, powder, UV-vis diffuse reflectance).", "Measured: band gap 1.74 eV (orthorhombic, powder, UV-vis diffuse reflectance)."], "ground_state": {"method": "r²SCAN", "program": "dft", "energy_above_hull_meV_per_atom": 0, "magnetic_order": "none"}, "notes_on_the_results": {"notes": ["Without the coupling, neither edge is a threefold level that lies clear of the other bands, so no split-off energy is given."]}, "run_times": {"this_property": ["r²SCAN+SOC single point with band energies (28 atoms, 24 k-points, with a search for the band edges over many further k-points): 27 s on 16 vCPUs (AMD EPYC)."]}}